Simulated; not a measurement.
{"series": "Interstitial Ge at the Lomer edge dislocation in diamond-cubic elements", "what_changes": "the host", "about": "These values are gathered from the members' own records, and the series may have further members that aren't given here. A pair of members is compared in the methods that have both. The methods disagree on it if two put it in opposite orders, each by more than any stated margin, and it's otherwise too close to tell if one is within that margin. Signs are counted likewise. A percentage is null where the mean size is within the margin. Agreement between methods doesn't show that they're right.", "quantities": [{"quantity": "the binding energy at the best place found, with the Fermi level at mid-gap unless a note says otherwise, in eV (positive for attraction)", "methods_and_checks": ["Plane-wave PAW DFT, on periodic arrays of dislocations 1 to 4 nm apart. r²SCAN relaxed the structures, and the other methods are single points. This kind of calculation missed its small check against measurements. In Si, r²SCAN binds neutral O 44% and neutral B 90% more strongly than measured, and neutral Au 53% more weakly, though measurements average over sites. A weaker check of sites, mostly against images of nitride alloys, passed with 9 of 10: in eight cases in GaN, AlN and diamond (four from one experiment) r²SCAN puts the solute on the observed side of the core, as its size alone would, and in GaN it picks the dislocation that gathers more Al, but not the one that gathers more Mg. Binding energies in other hosts, and the charge levels, are unchecked."], "members": [{"member": "Si", "note": "Its charge is 0 at the core and +2 in the perfect crystal. Its record lists doubts.", "r²SCAN": 2.38, "HSE06": 2.38, "dielectric-dependent r²SCAN hybrid": 2.46}, {"member": "Ge", "note": "Its charge is 0 at the core and +2 in the perfect crystal. Its Fermi level is 12% of the way up the gap. In r²SCAN the clean cell would itself take up charge at that Fermi level, so the neutral line isn't the true reference there. Its record lists other doubts.", "r²SCAN": 1.98, "HSE06": 1.66, "dielectric-dependent r²SCAN hybrid": 1.89}], "agreement": {"margin": 0.03, "all methods": {"on_each_member's_sign": {"agree": 2, "disagree": 0}, "on_each_pair's_order": {"agree": 1, "disagree": 0}}, "HSE06 against r²SCAN": {"on_each_member's_sign": {"agree": 2, "disagree": 0}, "on_each_pair's_order": {"agree": 1, "disagree": 0}, "mean_difference": -0.16, "mean_absolute_difference_as_percent_of_the_mean_size": 7.3, "mean_absolute_difference_in_changes_between_members_as_percent_of_their_mean_size": 80.0}, "dielectric-dependent r²SCAN hybrid against r²SCAN": {"on_each_member's_sign": {"agree": 2, "disagree": 0}, "on_each_pair's_order": {"agree": 1, "disagree": 0}, "mean_difference": -0.005, "mean_absolute_difference_as_percent_of_the_mean_size": 3.9, "mean_absolute_difference_in_changes_between_members_as_percent_of_their_mean_size": 42.5}}}]}